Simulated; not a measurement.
{"formula": "Li3Tl2I5", "space_group": "C2/m", "property": "relaxed structure and formation energy", "method": {"name": "r²SCAN+rVV10", "program": "our DFT code"}, "notes": ["A learned potential took the relaxation's first steps, and DFT finished it. No distortion of lower symmetry was looked for, except any that an order of spins or orbitals brings, so the crystal may be unstable against one.", "The values with spin–orbit coupling rest on a further run, with no atom moved. All the others leave it out. In our tests on six compounds, our DFT code and VASP differed by 0.01 eV per atom on average in the coupling's effect on the formation energy.", "The hull is built from a list of measured and predicted phases of these elements, in the same method. Most of those were relaxed by a learned potential and then loosely by DFT, which in a few left the potential's cell as it was.", "Without spin–orbit coupling, which lowers free atoms of Tl, Pb, Bi and Po, the cohesive energy is too high.", "A label such as Li1 counts that element's sites, in the structure's order.", "The formation energy is relative to bcc Li, hcp Tl and solid I₂.", "Our list of phases has no other structure of this formula, so none was compared.", "Without spin–orbit coupling, the gap in r²SCAN+rVV10 of a halide of Tl or Pb is typically about 10% too narrow.", "With spin–orbit coupling a gap in r²SCAN+rVV10 is usually too narrow, so it needn't be nearer the real one than the gap without."], "structure": {"cell": {"a": 15.277, "b": 4.511, "c": 10.929, "beta": 117.93}, "sites": [["Li", "2a", 0, 0, 0], ["Li", "4i", 0.4333, 0, 0.6915], ["Tl", "4i", 0.1757, 0, 0.7441], ["I", "2d", 0, 0.5, 0.5], ["I", "4i", 0.1627, 0, 0.3015], ["I", "4i", 0.3914, 0, 0.0642]], "relaxed_in": "r²SCAN+rVV10", "before_relaxation": {"source": "a calculated one, made by putting other elements into a structure from the Materials Project or the Crystallography Open Database and relaxing it with the learned potential PET-OMat", "space_group": "C2/m", "cell": {"a": 15.628, "b": 4.562, "c": 11.099, "beta": 117.17}, "sites": [["Li", "2a", 0, 0, 0], ["Li", "4i", 0.4382, 0, 0.696], ["Tl", "4i", 0.1778, 0, 0.7446], ["I", "2d", 0, 0.5, 0.5], ["I", "4i", 0.1557, 0, 0.2929], ["I", "4i", 0.3917, 0, 0.0661]]}}, "values": {"formation_energy_eV_per_atom": -1.1, "energy_above_hull_meV_per_atom": 9, "cohesive_energy_eV_per_atom": 2.78, "band_gap_eV": 3.29, "gap_is_direct": false, "least_direct_gap_eV": 3.42, "density_g_per_cm3": 5.31, "volume_Å3_per_atom": 33.27, "magnetic_order": "none", "formation_energy_with_spin_orbit_eV_per_atom": -1.055, "band_gap_with_spin_orbit_eV": 2.84, "least_direct_gap_with_spin_orbit_eV": 2.93, "dimensions_of_bonding": 3, "is_polar": false, "nearest_neighbours_Å": {"Li–I": 2.71, "Tl–I": 3.51}, "neighbours": {"Li1": "6 I (2 at 3.06 and 4 at 3.07 Å) [LiI₆ octahedron, angles 85 to 95°]", "Li2": "4 I (2 at 2.71, 1 at 2.72 and 1 at 2.76 Å) [LiI₄ tetrahedron, angles 102 to 115°]", "Tl": "7 I at 3.51 to 3.56 Å", "I1": "2 Li at 2.72 Å (180° apart) and 4 Tl at 3.56 Å", "I2": "3 Li (2 at 2.71 and 1 at 3.06 Å, the nearest two 113° apart) and 2 Tl at 3.55 Å", "I3": "3 Li (1 at 2.76 and 2 at 3.07 Å) and 3 Tl (1 at 3.51 and 2 at 3.54 Å)"}, "shortest_distances_of_other_pairs_Å": {"Li–Li": 3.78}, "lowest_mixture_of_other_formulas": [{"formula": "LiI", "space_group": "Fm-3m", "share_of_atoms": 0.6, "formation_energy_eV_per_atom": -1.365, "structure_is_from": "the Materials Project"}, {"formula": "TlI", "space_group": "Cmcm", "share_of_atoms": 0.4, "formation_energy_eV_per_atom": -0.724, "structure_is_from": "the Materials Project"}], "energy_above_that_mixture_meV_per_atom": 9}, "notes_on_the_results": {"notes": ["Through its 6 I, Li1 shares edges with 6 Li and 6 Tl, and corners with 4 Tl. Through its 4 I, Li2 shares edges with 2 Li and 3 Tl, and corners with 3 Li (Li–I–Li 113 to 180°) and 5 Tl. Through its 7 I, Tl shares faces with 2 Tl, edges with 6 Li and 3 Tl, and corners with 7 Li and 2 Tl.", "The relaxed crystal is itself among the listed phases, one from Alexandria.", "No moments survive from a start with parallel spins.", "The band gap is indirect, from the zone-boundary point k = (1, 0, 0) to the zone-boundary point k = (0.5, 0.5, 0). The least direct gap lies at the zone-boundary point k = (1, 0, 0). Here k is in the reciprocal axes of the conventional cell."], "on_the_method": {"known_error": "On compounds with a large volume per atom in our tests, it missed measured formation enthalpies by 0.06 eV per atom and volumes by 1.7% on average. Its competing phases and elements may have used any of our builds. Put on one zero, their energies agreed within 0.13 meV per atom in nine of ten, but about one magnetic run in fifty ended in another state."}}, "run_times": {"relaxation_and_ground_state": ["The learned potential PET-MAD, first guess at the structure, which DFT may not use (10 atoms): 18 s on 4 vCPUs (AMD EPYC).", "Our DFT code, r²SCAN+rVV10 single point, 2 runs (10 atoms): 10 s (24 k-points) and 26 s (30 k-points, spin-polarised) on 4 vCPUs (Intel Xeon).", "Our DFT code, r²SCAN+rVV10 relaxation, 2 runs (10 atoms): 9 s (120 k-points, 2 steps) and 10 s (30 k-points, 6 steps) on 16 vCPUs (Intel Xeon).", "Our DFT code, r²SCAN+rVV10 single point with band energies, 2 runs (10 atoms, 30 k-points): 7 s (bands at 39 k-points) and 14 s (bands at 90 k-points) on 16 vCPUs (Intel Xeon).", "Our DFT code, r²SCAN+rVV10+SOC single point with band energies, 2 runs (10 atoms, 24 k-points): 12 s (bands at 10 k-points) and 15 s (with a search for the band edges over many further k-points) on 16 vCPUs (Intel Xeon).", "Together these used 21 vCPU-minutes."]}}